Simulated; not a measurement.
{"formula": "Cd4Te3S", "space_group": "Pmn2_1", "property": "point defect", "of": {"defect": "Te vacancy", "site": ["Te", "2a", 0, 0.1593, 0.6167]}, "method": {"name": "HSE06 supercell at one k-point, with the atoms held where r²SCAN+rVV10 left them after a search in PBEsol, and corrected for its size", "program": "VASP 6.6.1, with our DFT code for the band gap and the permittivities, and pydefect 0.10.1 for the correction", "known_error": "Seven anion vacancies' levels were 0.5 eV from measured ones on average."}, "notes": ["The remaining notes are on the crystal's structure and ground state.", "The gap in r²SCAN+rVV10 is typically 20 to 30% too narrow, by our tests.", "With spin–orbit coupling a gap in r²SCAN+rVV10 is usually too narrow, so it needn't be nearer the real one than the gap without."], "caution": "Some of these results are doubtful; see the notes after them.", "structure": {"cell": {"a": 8.967, "b": 7.758, "c": 7.35}, "sites": [["Cd", "2a", 0, 0.1373, 0], ["Cd", "2a", 0, 0.8262, 0.4629], ["Cd", "4b", 0.2339, 0.6756, 0.0019], ["Te", "2a", 0, 0.1593, 0.6167], ["Te", "4b", 0.248, 0.3298, 0.1184], ["S", "2a", 0, 0.8284, 0.1166]], "relaxed_in": "r²SCAN+rVV10", "starting_structure": "a calculated one from the Alexandria database"}, "values": {"host_band_gap_eV": 1.64, "stable_charges": [2, 0], "further_charges_may_be_stable": true, "transition_levels": [{"charges": "+2/0", "above_valence_band_eV": 1.08, "below_conduction_band_eV": 0.56}]}, "ground_state": {"method": "r²SCAN+rVV10", "program": "our DFT code", "energy_above_hull_meV_per_atom": 14, "magnetic_order": "none"}, "notes_on_the_results": {"notes": ["Charges from +2 to 0 were calculated, in a supercell of 48 atoms whose images lie 10.7 Å apart. There, at one mean-value k-point, away from Γ, VASP relaxed eight defect structures with PBEsol, and then, with r²SCAN+rVV10, the best at each charge that the defect held. A relaxation stops, often at its first step in the second functional, once it is predicted to gain under 4 meV more in the first or 8 meV in the second, and that gain is counted. One that runs out of steps may have up to 50 meV left. The size correction (after Kumagai and Oba) uses a static permittivity of 9.9 to 10.5 by axis. Of two sites it is on the one that is lowest at a charge of +2, by 0.08 eV in PBEsol. Its other charges were started only there, and on another site its levels may differ.", "VASP then ran HSE06 on three of the defect's structures and on the perfect cell, with the atoms held. Those are the states that were stable in r²SCAN or might become so, and the hybrid hasn't tested any other charge. The valence-band top is the perfect cell's highest level, moved by r²SCAN's step from its k-point to the true top, and the gap of 1.6 eV is HSE06's by our DFT code. These values leave out spin–orbit coupling, which narrows the ground state's gap by 0.19 eV.", "As the Fermi level rises through the gap, the defect's charge goes from +2 to 0. (+2/0) lies 1.08 eV above the valence-band top and 0.56 eV below the conduction-band bottom. It takes more than one electron at once (negative U), and there the charge +1 lies 0.50 eV higher by a hydrogen-like estimate. No negative state was found to be stable in the gap.", "Counting from the valence-band top, the study from r²SCAN+rVV10's energies, in the same gap, has (+2/0) at 0.87 eV.", "At a charge of +2, its 4 nearest Cd (at first 2.83 Å away) move about 0.7 Å outwards. At a charge of 0, its 4 nearest Cd (at first 2.83 Å away) move by up to 0.7 Å outwards and 0.8 Å inwards.", "No run was made at a negative charge, since the search stops where PBEsol shows no level of the defect's own for more electrons, so such a state isn't ruled out.", "The remaining notes are on the crystal's structure and ground state.", "The ground state's band edges weren't searched for again with spin–orbit coupling, so its gap with that may be too wide."]}, "run_times": {"this_property": ["Our DFT code, r²SCAN single point, 2 runs (16 atoms): 22 s (3×3×3 k-mesh) and 55 s (96 k-points) on 4 vCPUs (AMD EPYC).", "Our DFT code, r²SCAN single point with band energies (16 atoms, 3×3×3 k-mesh, bands at 57 k-points): 32 s on 16 vCPUs (AMD EPYC).", "Our DFT code, r²SCAN single point with band energies (16 atoms, 3×3×3 k-mesh, bands at 4 k-points): 27 s on 4 vCPUs (AMD EPYC).", "Our DFT code, HSE06 single point (16 atoms, 36 k-points): 2.6 min on 32 vCPUs (AMD EPYC).", "Our DFT code, r²SCAN single point with band energies (16 atoms, 54 k-points, bands at 4 k-points): 31 s on 4 vCPUs (AMD EPYC).", "Our DFT code, r²SCAN DFPT Γ-point phonons, permittivity and Born charges with their ground state (16 atoms, 54 k-points, 250-point k-mesh for the density and further k-points of its own for the field's response): 7.2 min on 16 vCPUs (AMD EPYC).", "pydefect, finite-size charge corrections, 10 runs: 2 to 3 s each on 4 vCPUs (Intel Xeon), summing to 21 s.", "Its runs, timed or not, include those on the perfect crystal, and the semilocal search for the defect's structures."]}}